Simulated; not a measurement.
{"formula": "LaCoAg", "space_group": "C2/m", "property": "electric field gradients and quadrupole couplings", "method": {"name": "r²SCAN", "program": "dft", "known_error": "In our tests on 74 crystals, none a known magnet or with a U, 83 quadrupole couplings lay typically 10% from the measured ones, but small ones can be far off, and in four salts with nearly degenerate d orbitals Fe's Mössbauer splittings were mostly 1.6 to 3 times too large."}, "notes": ["The gradients are for atoms at rest. Vzz is the tensor's principal value of largest size. A coupling is the size of eQVzz/h, for the isotope's tabulated quadrupole moment Q (Stone, IAEA, INDC(NDS)-0833, 2021).", "The gradients are those of the magnetic state, whose order, uneven filling of the orbitals or slight distortion can give a site a gradient or an asymmetry that the structure's symmetry forbids. Where it makes a site's atoms differ, the largest is given. An NQR line leaves out the hyperfine field of that order, which would split it.", "The remaining notes are on the crystal's structure and ground state.", "r²SCAN puts the magnetic metals Cr, Fe and Co too low in energy beside many of their compounds, so one that has been made can seem unstable, most of all where that element is among its competing phases.", "r²SCAN can give a metal moments that are too large, or that the real one lacks, and can choose the wrong order."], "caution": "Some of these results are doubtful; see the notes after them.", "structure": {"cell": {"a": 12.97, "b": 4.138, "c": 4.983, "beta": 102.61}, "sites": [["La", "4i", 0.1232, 0, 0.3218], ["Co", "4i", 0.2277, 0, 0.9155], ["Ag", "4i", 0.4216, 0, 0.219]], "relaxed_in": "r²SCAN", "starting_structure": "a calculated one from the Alexandria database"}, "values": {"sites": {"La": {"Vzz_1e21_V_per_m2": 4.54, "asymmetry": 0.34, "isotope": "139La", "quadrupole_coupling_size_MHz": 22.6, "highest_NQR_line_MHz": 4.79}, "Co": {"Vzz_1e21_V_per_m2": 4.98, "asymmetry": 0.63, "Vzz_axis": "at 85° to its shortest bond (to Co)", "isotope": "59Co", "quadrupole_coupling_size_MHz": 50.6, "highest_NQR_line_MHz": 10.4}, "Ag": {"Vzz_1e21_V_per_m2": -9.94, "asymmetry": 0.5}}}, "ground_state": {"method": "r²SCAN", "program": "dft", "energy_above_hull_meV_per_atom": 134, "magnetic_order": "antiferromagnetic"}, "notes_on_the_results": {"notes": ["By Löwdin's projections, Co's d orbitals hold 7.89 electrons, and dxy + dx²−y² − (dxz + dyz)/2 − dz² is −0.06, with z along the axis of Vzz. These counts move charge from anions to cations, so they compare only between sites with like neighbours, and to about 0.03 electron. A positive imbalance makes Vzz more positive, but uneven p orbitals, which aren't counted, often outweigh it.", "At La and Ag, a coarser mesh of k-points may change the gradient by up to a quarter, or by 0.04 × 10²¹ V/m² where it is small."]}, "run_times": {"this_property": ["r²SCAN single point with electric field gradients, 2 runs (12 atoms, spin-polarised): 67 s (800 k-points) and 86 s (400 k-points) on 16 vCPUs.", "r²SCAN single point (12 atoms, 384 k-points, spin-polarised): 1.7 min on 16 vCPUs (Intel Xeon).", "Together these used 68 vCPU-minutes."]}}